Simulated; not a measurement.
{"step": "SiF2CH3* → SiFCH3* + F*", "face": "CoSi₂(110)", "about": "Part of a network of reactions for the thermal atomic layer deposition of CoSi2 on itself. The slab was cut from the crystal at rev-vdW-DF2's lattice (a = 5.349 Å), and is 7.6 Å thick, with its lowest 60% of atoms held and Co and Si outermost. In rev-vdW-DF2 its surface energy is 16% above that of the lowest face that was tried, (111), at chemical potentials midway between those of the film's equilibria with its two neighbouring solids. In rev-vdW-DF2's tests of this slab with Cl, CO and an adatom, a finer k-mesh than the energies' moved an energy of adsorption by up to 0.03 eV (1.8%), a wider cell (where the site was the same) by 0.02 eV (1.3%), and more held layers by 0.03 eV (1.8%), where the percentages are of those energies' mean size.", "method": "Plane-wave PAW DFT in our DFT code. rev-vdW-DF2 made the structures and vibrations, from starts that learned potentials proposed, and r²SCAN+rVV10, optB88-vdW and RPBE are single points on those structures. optB88-vdW is close kin to rev-vdW-DF2, so their agreement shows little, and RPBE has no dispersion, so it binds large fragments too weakly. A star marks what is adsorbed. Each fragment is alone in its cell on a clean face, where a film that grows is crowded and rough. Energies are electronic, with no zero-point energy unless they say so. The slab is Co30Si60, with its lowest 54 atoms held, in a cell of 1.21 nm² by 25 Å, with a dipole correction. Its k-mesh is 2×2 shifted for structures and 3×3 shifted for energies, which are extrapolated from a Gaussian smearing of 0.2 eV. Each energy had a search for lower electronic states. rev-vdW-DF2's also tested for a magnet, and the other methods have spin only where it found one. Wavenumbers are with the slab held still, so by the reduced mass the stretch of a bond to one of its atoms is too low, by up to about half where that atom is much the lighter. Reactants and products are each at their lowest found, and apart, from runs that aren't among those timed here. Atoms count as bonded within 1.22 times the sum of their covalent radii plus 0.1 Å, and hollows of different stacking aren't told apart.", "search": "The learned potential PET-MAD began 18 scans and 40 guesses with the bonds half made, and refined the lowest, which it also tried at 24 other places. Another learned potential climbed from 32 copies of the lowest tops. DFT tried 3 of the lowest paths, and a lower one may exist. Moves between sites and conformers are taken to be faster than the step. One calculator jumped between all these structures, which is the likely cause of any warning on its trajectory's energy.", "known_errors": ["Against 15 barriers of small molecules on Ru, Rh, Ir and NiAl, derived from measurements (three are those of functionals that match molecular beams, one of them RPBE), the mean absolute error was 0.41 eV (46% of the mean size) in rev-vdW-DF2, 0.50 (55%) in r²SCAN+rVV10, 0.35 (39%) in optB88-vdW and 0.16 (18%) in RPBE. On average rev-vdW-DF2 put the 7 from the gas 0.56 eV (77%) too low, the 5 splittings on the surface 0.29 eV (31%) too low and the 3 recombinations 0.28 eV (22%) too high. In rev-vdW-DF2, 29 differences between them of over 0.2 eV (0.87 on average) were 58% off, and 86% had the right sign. So rev-vdW-DF2 missed our pass mark (0.2 eV and 25%, with differences under 50% off and 85% right in sign). RPBE met it. Trends between faces are barely tested. No measured case had a halogen, a precursor or a large ligand, or was on Mo or a silicide.", "A random 162 steps were searched again on PET-MAD alone, about three times as hard and from another seed. In rev-vdW-DF2 its top was over 0.1 eV lower (about 14% of a typical barrier) in 24, and that much higher in 11. Only 10 of the lower ones were converged saddles that lead to the products, and those were at most 0.5 eV lower.", "As a test of the program alone, VASP made r²SCAN+rVV10 single points on the same structures for 1099 steps of smaller fragments without spin. Its barriers differed from our DFT code's by a mean 0.004 eV (0.6% of their mean size), and by at most 0.03."], "outcome": "The top is a saddle that was converged on DFT's forces, with a negative curvature along its mode. DFT relaxations from its two sides gave the structures before and after it. Those could stop at 0.05 eV/Å, so either may be a shelf and no true minimum.", "top_above_the_reactants_eV": {"rev-vdW-DF2": 0.43, "r²SCAN+rVV10": 0.44, "optB88-vdW": 0.46, "RPBE": 0.48, "range": "0.05 eV, 11% of their mean size (0.03 eV without RPBE)"}, "reaction_energy_eV": {"rev-vdW-DF2": 0.26, "r²SCAN+rVV10": 0.24, "optB88-vdW": 0.27, "RPBE": 0.28, "range": "0.04 eV, 15% of their mean size (0.03 eV without RPBE)", "signs": "agree"}, "rates": {"about": "By transition-state theory, at kT/h over the highest in free energy of the top and the two sides, with no tunnelling, diffusion or count of equivalent paths. Where two fragments meet, a constant is per site, and is to be multiplied by both coverages. The adsorbate's atoms vibrate harmonically on a rigid slab, with imaginary modes and those under 50 cm⁻¹ raised to that, which understates the entropy of what is loosely bound.", "°C": [200, 300, 400], "forward": {"rev-vdW-DF2_zero_point_change_to_the_top_eV": -0.04, "rev-vdW-DF2_prefactor_over_the_top_at_300_°C_per_s": "5.2e+12", "log10_rate_constant_per_s": {"rev-vdW-DF2": [8.4, 9.2, 9.8], "r²SCAN+rVV10": [8.3, 9.1, 9.7], "optB88-vdW": [8.2, 9.0, 9.6], "RPBE": [7.9, 8.8, 9.4], "range": [0.5, 0.4, 0.4], "range_without_RPBE": [0.2, 0.2, 0.2]}}, "backward": {"rev-vdW-DF2_zero_point_change_to_the_top_eV": -0.01, "rev-vdW-DF2_prefactor_over_the_top_at_300_°C_per_s": "5.0e+12", "log10_rate_constant_per_s": {"rev-vdW-DF2": [10.9, 11.2, 11.5], "r²SCAN+rVV10": [10.7, 11.0, 11.3], "optB88-vdW": [10.8, 11.2, 11.4], "RPBE": [10.7, 11.0, 11.3], "range": [0.2, 0.2, 0.2], "range_without_RPBE": [0.2, 0.2, 0.2]}}}, "in_rev-vdW-DF2": {"apart": {"SiF2CH3*": "Si to 1 Co", "SiFCH3*": "Si to 1 Co and 1 Si", "F*": "F to 1 Si"}, "along_the_path": {"before": {"eV_against_the_top_on_the_structures_mesh": -0.39, "parting_Si5–F7_Å": 1.64, "bonded": "Si to 1 Co"}, "top": {"eV_against_the_top_on_the_structures_mesh": 0.0, "parting_Si5–F7_Å": 2.64, "bonded": "Si to 1 Co; F to 1 Si"}, "after": {"eV_against_the_top_on_the_structures_mesh": -0.03, "parting_Si5–F7_Å": 3.09, "bonded": "Si to 1 Co; F to 1 Si"}}, "at_the_top": {"bonds_to_the_slab_Å": {"Si5–Co(s)": [2.13], "F7–Si(s)": [1.7]}, "own_bonds_Å": {"C1–H2": 1.1, "C1–H3": 1.1, "C1–H4": 1.1, "C1–Si5": 1.86, "Si5–F6": 1.62}, "bader_charge_e": -0.47, "bader_charges_e": {"C1": -0.74, "H2": 0.04, "H3": 0.05, "H4": 0.04, "Si5": 1.9, "F6": -0.86, "F7": -0.88}, "work_function_eV": {"clean": 5.09, "with_it": 4.8}, "d_band_centre_of_the_bonded_atoms_when_clean_eV": -1.17, "largest_move_of_a_slab_atom_Å": 0.22, "wavenumbers_cm-1": "41i 50 55 83 113 135 177 205 226 340 500 688 716 761 834 1221 1385 1389 2938 3015 3041", "structure_Å": "C1 0.00 0.00 3.48; H2 0.57 0.80 3.98; H3 -0.64 -0.49 4.23; H4 0.71 -0.72 3.06; Si5 -1.05 0.77 2.15; F6 -2.26 1.42 3.00; F7 -2.00 -1.63 1.59; Co(s) -0.84 0.95 0.04; Si(s) -1.41 -1.29 0.04"}}, "run_times": ["a search for a fragment's poses with the learned potential PET-MAD (97 atoms): 533 s on 16 vCPUs (Intel Xeon).", "a search for a step's saddles with the learned potential PET-MAD (97 atoms): 1,725 s on 16 vCPUs (Intel Xeon).", "rev-vdW-DF2 search for a saddle and its ends in our DFT code, with the learned potential PET-MAD choosing the steps (97 atoms): 1,085 s on 16 vCPUs (AMD EPYC).", "rev-vdW-DF2 relaxation of a slab in our DFT code (90 atoms): 25 s on 16 vCPUs (AMD EPYC).", "rev-vdW-DF2 single point on a slab in our DFT code, with a search for lower electronic states, 3 runs (90 to 97 atoms): 59 to 470 s each on 16 vCPUs (AMD EPYC, Intel Xeon).", "r²SCAN+rVV10 single point on a slab in our DFT code, with a search for lower electronic states, 2 runs (90 to 97 atoms): 132 to 225 s each on 16 vCPUs (AMD EPYC, Intel Xeon).", "optB88-vdW single point on a slab in our DFT code, with a search for lower electronic states, 2 runs (90 to 97 atoms): 67 to 154 s each on 16 vCPUs (AMD EPYC, Intel Xeon).", "RPBE single point on a slab in our DFT code, with a search for lower electronic states, 2 runs (90 to 97 atoms): 36 to 38 s each on 16 vCPUs (AMD EPYC).", "searches for saddles and their ends with a learned potential, and not DFT (97 atoms): 38 s on one shared H100.", "rev-vdW-DF2 force constants of an adsorbate by finite differences in our DFT code, 2 runs (97 atoms): 270 to 1,053 s each on 16 vCPUs (AMD EPYC, Intel Xeon)."]}